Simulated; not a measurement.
{"material": "ZrB₁₂ on AlN(000-1)", "family": "contacts to nitride semiconductors", "design": {"semiconductor": "AlN", "face": "(000-1)", "contact": "ZrB12"}, "name": "ZrB₁₂ on AlN(000-1)", "semiconductor": "AlN", "semiconductor_face": "(000-1)", "contact": "ZrB12", "contact_structure": "relaxed from COD 8100741", "contact_space_group": "Fm-3m", "spin": "none, so any magnetic order is left out", "terminating_element": null, "segregated_element": null, "method": "Periodic cells of alternating semiconductor and contact, each with two interfaces and its own orientation of the contact, which takes the strain. The learned potential PET-MAD chose each cell's endings and arrangement. Our DFT code then relaxed all but the semiconductor's middle in r²SCAN (PAW, 480 eV). A barrier joins r²SCAN's Fermi level to the bulk's HSE06 band edges through the electrostatic potential in that middle, with spin–orbit coupling in the valence edge. It is the named face's, and the interface energy is the mean of that face's and the opposite one's. The interface energy is against the bulk semiconductor and the strained contact, whose strain energy is the learned potential's, at the chemical potentials given, which are in the middle of any range that is left free, and against the pure element for any added atoms. That with no reservoir has each cell at the potentials that favour it least, of those that the two crystals allow. A relaxation has settled once its forces are under 0.12 eV/Å and the next step promises under 0.03 eV, or once they are under 0.35 eV/Å and two steps have gained under 0.03 eV.", "check_against_measurements": {"summary": "This method failed its comparison with measurements on such contacts. Against published electron barriers of 13 contacts on GaN and AlN, it was 1.16 eV off (root mean square), though studies of n-type and p-type layers differ by more than that among themselves. Within one study, the difference between two contacts was 1.00 eV off, which is worse than the 0.42 eV of predicting none. AlGaN₂, BN, most compounds and interface energies are unchecked. That comparison came before the search was made to favour stoichiometric faces, and a rerun of most of its cases was still worse than predicting none. The calculated gaps of GaN and AlN are 3.15 and 5.61 eV, against a measured 3.43 (Liu et al., MRS Proceedings) and 6.02 (Physical Review B 82, 075208, 2010). So these values are this method's, and aren't known to be a real contact's.", "properties": {}}, "notes": ["with one cell, the barrier is that of the arrangement found, and another search could give a different one", "on this polar face the barrier is rough, as the potential's slope in the semiconductor's middle is followed in a straight line to the face", "every interface is clean and at 0 K; the search lets the outer 3 to 4 Å of each crystal mix, which for a reactive metal can take up most or all of the contact, as that may be only 11 Å thick", "the search is short and can miss the lowest arrangement, and the barriers have no image lowering or band bending", "the k-mesh is shifted to leave out the zone's centre, so states at a band's very edge aren't sampled; a negative barrier means that the Fermi level lies in the band, and its size is rough", "VASP supplied the band edges' small steps from the k-mesh to the true extrema, and the spin–orbit shift", "in choosing the cells, any more or less N than a stoichiometric face has was priced at whichever end of the semiconductor's range of chemical potentials favours it least", "the search could add or remove outer atoms, so the element that meets the contact needn't be the one that usually ends this face"], "electron_barrier_eV": 1.56, "hole_barrier_eV": 4.04, "hse06_band_gap_eV": 5.61, "interface_energy_J_per_m2": 1.7, "interface_energy_with_no_reservoir_J_per_m2": 1.7, "values_are": "means over the cells", "cells_without_a_result": 0, "barrier_standard_error_eV": 0.27, "barrier_standard_error_is": "from the 0.27 eV by which such a contact's cells usually scatter", "chemical_potentials_against_the_elements_eV": {"Al": -1.63, "N": -1.63, "Zr": -1.48, "B": -0.12}, "cells": [{"contact_face": "(111)", "contact_strains_percent": [2.9, 2.9], "area_angstrom2": 25.1, "formula": "Al27B36N27Zr3", "electron_barrier_eV": 1.56, "hole_barrier_eV": 4.04, "interface_energy_J_per_m2": 1.7, "rough_electron_barrier_at_the_opposite_face_eV": 2.54, "k_mesh": [6, 6, 1], "largest_force_eV_per_angstrom": 0.093, "relaxation_settled": true, "thickest_mixed_layer_angstrom": 0.0, "contact_atoms": 39, "contact_atoms_over_3.6_angstrom_from_the_semiconductors": 26, "structure_from_the_learned_potential": {"lattice_angstrom": [[4.659, 2.69, 0.0], [-4.659, 2.69, 0.0], [-1.558, -0.901, 35.488]], "species": ["B", "B", "B", "B", "B", "B", "B", "B", "B", "Zr", "Al", "Al", "Al", "N", "N", "N", "Al", "Al", "Al", "N", "N", "N", "Al", "Al", "Al", "N", "N", "N", "Al", "Al", "Al", "N", "N", "N", "Al", "Al", "Al", "N", "N", "N", "Al", "Al", "Al", "N", "N", "N", "Al", "Al", "Al", "N", "N", "N", "Al", "Al", "Al", "N", "N", "N", "Al", "Al", "Al", "N", "N", "N", "B", "B", "B", "B", "B", "B", "B", "B", "B", "B", "B", "B", "Zr", "B", "B", "B", "B", "B", "B", "B", "B", "B", "B", "B", "B", "Zr", "B", "B", "B"], "cartesian_positions_angstrom": [[1.614, 2.652, -13.966], [0.009, 0.07, -13.966], [-1.61, 2.66, -13.964], [-1.528, 4.463, -13.921], [0.011, 1.825, -13.919], [1.528, 4.474, -13.918], [0.734, 2.847, -12.456], [0.284, 4.59, -12.455], [-1.004, 3.331, -12.455], [-1.546, 0.898, -12.27], [1.421, 2.631, -10.254], [0.124, 5.292, -10.254], [-1.534, 2.838, -10.25], [3.107, 3.588, -9.874], [1.555, 0.898, -9.603], [0.003, 3.586, -9.548], [-1.553, 0.897, -7.811], [-3.105, 3.587, -7.713], [0.001, 3.587, -7.684], [-0.018, 0.018, -7.18], [1.578, 2.697, -7.179], [-1.558, 2.664, -7.18], [-1.555, 2.678, -5.262], [-0.008, 0.009, -5.262], [1.566, 2.693, -5.261], [1.553, 0.896, -4.696], [-1.553, 0.896, -4.676], [0.0, 3.586, -4.703], [1.553, 0.897, -2.781], [-1.553, 0.897, -2.781], [0.0, 3.586, -2.781], [-1.553, 2.69, -2.193], [0.0, 0.0, -2.193], [1.553, 2.69, -2.193], [-1.553, 2.69, -0.294], [0.0, 0.0, -0.294], [1.553, 2.69, -0.294], [1.553, 0.897, 0.294], [-1.553, 0.897, 0.294], [0.0, 3.586, 0.294], [1.553, 0.897, 2.193], [-1.553, 0.897, 2.193], [0.0, 3.586, 2.193], [-1.553, 2.69, 2.781], [0.0, 0.0, 2.781], [1.553, 2.69, 2.781], [-1.552, 2.69, 4.667], [0.001, -0.0, 4.686], [1.554, 2.69, 4.665], [1.562, 0.903, 5.282], [-1.563, 0.901, 5.282], [0.001, 3.574, 5.282], [3.086, 3.596, 7.167], [1.57, 0.909, 7.167], [0.002, 3.564, 7.167], [-0.0, -0.001, 7.686], [-1.553, 2.69, 7.829], [1.554, 2.69, 7.848], [-4.658, 2.688, 9.51], [-1.552, 2.689, 9.733], [1.555, 2.689, 9.763], [-0.013, 3.647, 10.287], [-1.49, 0.876, 10.288], [-3.153, 3.541, 10.288], [-0.03, 4.311, 11.668], [-3.72, 3.194, 11.67], [-0.906, 0.558, 11.67], [0.03, 1.726, 12.922], [1.483, 4.485, 12.925], [3.146, 1.846, 12.929], [0.025, 3.464, 13.106], [2.99, 3.62, 13.108], [1.644, 0.971, 13.111], [0.505, 4.464, 14.471], [0.538, 0.895, 14.474], [3.616, 2.709, 14.475], [-1.548, 2.696, 15.154], [1.037, 3.598, 15.834], [2.599, 2.682, 15.837], [1.024, 1.787, 15.837], [-0.028, 3.594, 17.275], [-1.526, 4.463, 17.288], [-3.107, 1.822, 17.288], [-3.102, 3.553, 17.277], [-1.527, 0.909, 17.281], [-0.025, 1.771, 17.293], [2.079, 1.783, 18.732], [0.508, 2.686, 18.735], [2.073, 3.595, 18.736], [0.007, 0.003, 19.45], [-2.055, 3.601, 20.085], [-0.511, 2.666, 20.086], [-2.092, 1.796, 20.088]]}, "structure_relaxed_in_r2scan": {"lattice_angstrom": [[4.659, 2.69, 0.0], [-4.659, 2.69, 0.0], [-1.568, -0.889, 35.508]], "species": ["B", "B", "B", "B", "B", "B", "B", "B", "B", "Zr", "Al", "Al", "Al", "N", "N", "N", "Al", "Al", "Al", "N", "N", "N", "Al", "Al", "Al", "N", "N", "N", "Al", "Al", "Al", "N", "N", "N", "Al", "Al", "Al", "N", "N", "N", "Al", "Al", "Al", "N", "N", "N", "Al", "Al", "Al", "N", "N", "N", "Al", "Al", "Al", "N", "N", "N", "Al", "Al", "Al", "N", "N", "N", "B", "B", "B", "B", "B", "B", "B", "B", "B", "B", "B", "B", "Zr", "B", "B", "B", "B", "B", "B", "B", "B", "B", "B", "B", "B", "Zr", "B", "B", "B"], "cartesian_positions_angstrom": [[1.611, 2.658, -13.969], [0.005, 0.059, -13.97], [-1.601, 2.655, -13.968], [-1.541, 4.46, -13.947], [0.016, 1.805, -13.958], [1.536, 4.478, -13.966], [0.663, 2.797, -12.452], [0.334, 4.563, -12.454], [-1.037, 3.406, -12.448], [-1.535, 0.896, -12.291], [1.404, 2.62, -10.3], [0.134, 5.286, -10.291], [-1.539, 2.856, -10.295], [3.106, 3.588, -9.869], [1.553, 0.897, -9.601], [0.001, 3.586, -9.545], [-1.554, 0.897, -7.856], [-3.106, 3.587, -7.734], [0.0, 3.586, -7.705], [-0.02, 0.018, -7.169], [1.579, 2.698, -7.168], [-1.559, 2.663, -7.169], [-1.556, 2.676, -5.274], [-0.01, 0.009, -5.274], [1.566, 2.694, -5.273], [1.553, 0.896, -4.682], [-1.553, 0.897, -4.662], [-0.0, 3.586, -4.688], [1.553, 0.897, -2.781], [-1.553, 0.897, -2.781], [0.0, 3.586, -2.781], [-1.553, 2.69, -2.193], [0.0, 0.0, -2.193], [1.553, 2.69, -2.193], [-1.553, 2.69, -0.294], [0.0, 0.0, -0.294], [1.553, 2.69, -0.294], [1.553, 0.897, 0.294], [-1.553, 0.897, 0.294], [0.0, 3.586, 0.294], [1.553, 0.897, 2.193], [-1.553, 0.897, 2.193], [0.0, 3.586, 2.193], [-1.553, 2.69, 2.781], [0.0, 0.0, 2.781], [1.553, 2.69, 2.781], [-1.553, 2.69, 4.673], [-0.001, -0.001, 4.694], [1.554, 2.689, 4.67], [1.562, 0.903, 5.274], [-1.564, 0.902, 5.273], [0.002, 3.574, 5.274], [3.085, 3.595, 7.171], [1.571, 0.911, 7.171], [0.003, 3.561, 7.171], [0.0, -0.002, 7.668], [-1.554, 2.689, 7.803], [1.554, 2.69, 7.83], [-4.66, 2.689, 9.507], [-1.553, 2.689, 9.733], [1.553, 2.687, 9.779], [-0.019, 3.653, 10.255], [-1.485, 0.878, 10.255], [-3.156, 3.533, 10.258], [-0.039, 4.312, 11.667], [-3.719, 3.192, 11.671], [-0.906, 0.566, 11.669], [0.04, 1.705, 12.897], [1.458, 4.486, 12.895], [3.16, 1.872, 12.895], [0.036, 3.441, 13.082], [2.964, 3.624, 13.087], [1.66, 0.997, 13.088], [0.431, 4.421, 14.457], [0.612, 0.852, 14.46], [3.617, 2.793, 14.46], [-1.559, 2.684, 15.248], [0.997, 3.582, 15.831], [2.606, 2.726, 15.835], [1.058, 1.76, 15.833], [-0.029, 3.603, 17.287], [-1.526, 4.467, 17.272], [-3.104, 1.814, 17.271], [-3.099, 3.547, 17.283], [-1.518, 0.911, 17.29], [-0.017, 1.772, 17.281], [2.086, 1.788, 18.726], [0.503, 2.676, 18.728], [2.057, 3.605, 18.726], [-0.018, 0.006, 19.584], [-2.054, 3.61, 20.08], [-0.51, 2.661, 20.073], [-2.102, 1.801, 20.078]]}}], "run_times": ["structure search with the learned potential PET-MAD (93 atoms): 700 s on 16 vCPUs (AMD EPYC).", "r²SCAN relaxation in our DFT code (93 atoms): 158 s on 16 vCPUs (AMD EPYC).", "r²SCAN single point in our DFT code (93 atoms): 204 s on 16 vCPUs (Intel Xeon)."]}